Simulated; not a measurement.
{"formula": "Ta8N", "space_group": "P4_2/mnm", "property": "relaxed structure and formation energy", "method": {"name": "r²SCAN", "program": "dft", "known_error": "On alloys and other crystals with few anions or none in our tests, it missed measured formation enthalpies by 0.05 eV per atom and volumes by 1.5% on average."}, "notes": ["A learned potential took the relaxation's first steps, and DFT finished it. No distortion of lower symmetry was looked for, except any that an order of spins or orbitals brings, so the crystal may be unstable against one.", "The values with spin–orbit coupling rest on a further run, with no atom moved. All the others leave it out.", "The hull is built from a list of measured and predicted phases of these elements, in the same method. Most of those were relaxed by a learned potential and then loosely by DFT, which in a few left the potential's cell as it was.", "In our tests the cohesive energies of 22 transition metals missed by 0.4 eV per atom on average, and a compound carries its elements' errors in proportion.", "The states at the Fermi level are averaged over about 0.1 eV.", "A label such as Ta1 counts that element's sites, in the structure's order.", "The formation energy is relative to bcc Ta and N₂ molecules.", "Our list of phases has no other structure of this formula, so none was compared."], "values": {"formation_energy_eV_per_atom": -0.345, "energy_above_hull_meV_per_atom": 7, "cohesive_energy_eV_per_atom": 7.95, "band_gap_eV": 0.0, "states_at_fermi_level_per_eV_per_atom": 0.71, "unenhanced_sommerfeld_coefficient_mJ_per_K2_per_mol_of_atoms": 1.67, "density_g_per_cm3": 16.22, "volume_Å3_per_atom": 16.62, "magnetic_order": "none", "formation_energy_with_spin_orbit_eV_per_atom": -0.348, "band_gap_with_spin_orbit_eV": 0.0, "states_at_fermi_level_with_spin_orbit_per_eV_per_atom": 0.73, "dimensions_of_bonding": 3, "is_polar": false, "nearest_neighbours_Å": {"Ta–N": 2.06, "Ta–Ta": 2.78}, "neighbours": {"Ta1": "1 N at 2.06 Å and 13 Ta at 2.78 to 3.30 Å", "Ta2": "2 N at 2.24 Å (92° apart) and 14 Ta at 2.94 to 3.52 Å", "Ta3": "14 Ta at 2.78 to 3.52 Å", "N": "6 Ta (2 at 2.06 and 4 at 2.24 Å) [NTa₆ octahedron]"}, "lowest_mixture_of_other_formulas": [{"formula": "Ta", "space_group": "P-42_1m", "share_of_atoms": 0.667, "formation_energy_eV_per_atom": -0.01, "lies_below_the_elements_reference": true, "structure_is_from": "the Materials Project"}, {"formula": "Ta2N", "space_group": "P-31m", "share_of_atoms": 0.333, "formation_energy_eV_per_atom": -1.035, "structure_is_from": "the Materials Project"}], "energy_above_that_mixture_meV_per_atom": 7}, "structure": {"cell": {"a": 9.615, "c": 3.237}, "sites": [["Ta", "4f", 0.1517, 0.1517, 0], ["Ta", "4f", 0.3857, 0.3857, 0], ["Ta", "8i", 0.1136, 0.6301, 0], ["N", "2a", 0, 0, 0]], "relaxed_in": "r²SCAN", "before_relaxation": {"source": "a guess, made by putting other elements into another crystal's structure, and relaxing or resizing it with learned potentials", "space_group": "P4_2/mnm", "cell": {"a": 9.665, "c": 3.203}, "sites": [["Ta", "4f", 0.1518, 0.1518, 0], ["Ta", "4f", 0.3866, 0.3866, 0], ["Ta", "8i", 0.1121, 0.6322, 0], ["N", "2a", 0, 0, 0]]}}, "notes_on_the_results": {"notes": ["The relaxed crystal is itself among the listed phases, one built by analogy with a form of V₈N.", "No lower state came from starting with parallel or opposed spins."]}, "run_times": {"relaxation_and_ground_state": ["The learned potential PET-MAD, first guess at the structure, which DFT may not use (18 atoms): 9 s on 4 vCPUs (AMD EPYC).", "r²SCAN single point, 7 runs (18 atoms): from 14 s (108 k-points, light settings) to 1.9 min (108 k-points, spin-polarised, light settings) on 4 vCPUs (AMD EPYC), summing to 7.5 min.", "r²SCAN single point, 6 runs (spin-polarised, light settings): from 20 s (18 atoms, 108 k-points) to 1.7 min (36 atoms, 81 k-points) on 16 vCPUs, summing to 5.0 min.", "r²SCAN relaxation (18 atoms, 126 k-points, 8 steps): 29 s on 16 vCPUs (AMD EPYC).", "r²SCAN single point with band energies (18 atoms, 144 k-points, bands at 108 k-points): 15 s on 16 vCPUs (AMD EPYC).", "r²SCAN single point with density of states (18 atoms, 81 k-points, 648-point k-mesh for the density of states): 9 s on 16 vCPUs (AMD EPYC).", "r²SCAN+SOC single point with density of states (18 atoms, 81 k-points, 648-point k-mesh for the density of states): 2.8 min on 16 vCPUs (AMD EPYC).", "Together these used 2.8 vCPU-hours."]}}